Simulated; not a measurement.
{"subject": "Diffusion of Ag along the coincidence interface of Cu(111) with Ta-terminated rock-salt TaN(111)", "series": ["Solutes and the host's own atoms diffusing along the coincidence interface of Cu(111) with Ta-terminated rock-salt TaN(111), in which the moving element changes", "Diffusion of Ag along interfaces of Cu (fcc), in which the liner or cap changes"], "method": "Plane-wave PAW r²SCAN, at a cutoff of 510 eV, with no spin–orbit coupling, zero-point energy, tunnelling or entropy. The periodic cell has 154 sites and one defect, 9.1 Å from its images. Its size is fixed, as are the atoms at its second interface, 14.6 Å away through the Cu and 10.2 Å on the other side. The perfect crystal's cell has 108 sites, and meshes that are about as dense. A learned potential proposed the defect's forms and the hops between them, some of several atoms at once, from 4.5 Å into the Cu, where heights are negative, to 1.0 Å beyond the interface. The guest wasn't tried on the sites of the TaN or inside that, where it may lie lower. An optimiser of ours then relaxed on r²SCAN's forces the forms that might be lowest, and the forms and saddles of the lowest routes, aiming at 0.03 eV/Å, on 6 k-points and with a Gaussian smearing of 0.25 eV. Those runs had no spin. It passed by those of the host's hops that the potential, corrected by the case's DFT results, put about 0.3 eV or more under their route's top. Hops in which atoms pass from site to site in a ring round the cell were left out. Each relaxed hop was traced from end to end, in steps that move no atom by more than about 1 Å, so a short one may have no points but its ends and its top. No frequencies were calculated. Each energy is a single point on 33 k-points, with a search for lower electronic states, extrapolated from a smearing of 0.15 eV. There the program solves a few k-points and interpolates to the rest, and the search's trials take a coarser mesh. The other methods are such single points on r²SCAN's deciding structures, on 33 k-points, scaled to their own volume of Cu: PBEsol (480 eV, lengths × 0.9964) and RPBE (480 eV, lengths × 1.0269). Lengths, charges and moments are r²SCAN's. A route is a chain of hops that carries Ag on without end, at least partly along the named direction, and its migration barrier is its highest point over that defect's lowest form. A guest and its vacancy or extra atom travel together, within about half the cell's width, so routes on which they part are left out. Each activation energy counts from the lowest state in its own cell, so where the interface binds the mover it can have a higher one than the crystal and still carry more. An activation energy adds the cost of forming that defect from the lowest state of Ag in the same cell, with the host's atoms taken from or given to the perfect crystal.", "known_errors": "In random cases without a gap, a second search, twice as hard and on another potential, changed the easiest direction's value by 0.03 eV on average (2% of the mean value), and by over 0.1 eV in 4 of 32, and the other direction's by 0.02 eV on average (1% of the mean value), and by over 0.1 eV in 3 of 32. In tests, mostly of metals' grain boundaries, a new search in a cell of about twice the area changed the easiest direction's value by 0.15 eV on average (8% of the mean value), and by over 0.1 eV in 7 of 12, and the other direction's by 0.13 eV on average (6% of the mean value), and by over 0.1 eV in 3 of 11. One ordered boundary or interface at 0 K isn't a real one, which is more disordered and has many routes.", "lab_check": "This sort missed its lab check, of activation energies along wires' interfaces. Differences between liners or caps were off by 0.39 eV, or 128% of their measured size. Real liners and caps are often amorphous, and ours are crystals.", "clean_interface": {"method": "r²SCAN", "surface_cells_of_wire_and_partner": [13, 9], "angle_between_their_shortest_lattice_vectors_deg": 13.9, "wire_strain_percent": 0, "partner_principal_strains_percent": [-2.3, -2.3], "wire_thickness_A": 14.6, "partner_thickness_A": 10.1, "wire_atoms_in_a_full_layer": 13, "wire_atoms_added_at_the_interface": 0, "wires_outer_layers": [{"atoms": 13, "spacing_from_the_partners_first_layer_A": 2.23}], "pairs_across_the_interface": {"Cu-N": {"shortest_A": 3.46}, "Cu-Ta": {"shortest_A": 2.46, "within_3.62_A": {"pairs_per_nm2": 52.8, "mean_A": 2.85}}}, "work_of_separation_J_m2": 4.08, "work_of_parting_one_layer_within_the_wire_J_m2": 2.9, "partner": "Every layer of it has distorted, by 0.15 to 0.3 Å.", "found_by": "learned potentials' searches over translations and the number of the wire's atoms, with the lowest forms relaxed in r²SCAN. The orientation and termination were chosen, and the interface was kept sharp."}, "doubts": ["Some of these results are doubtful; see the notes after them."], "in_the_perfect_crystal": [{"defect": "Ag on a site", "searched": {"PET-MAD": {"starts": 5, "forms": 1}, "r²SCAN": {"forms": 1}}, "forms": [{"form": "A", "Ag": {"neighbours_A": {"Cu": [2.59, 2.59, 2.59, 2.59, 2.59, 2.59, 2.59, 2.59, 2.59, 2.59, 2.59, 2.6]}, "next_atom_beyond_those_A": 3.57, "Voronoi_volume_A3": 12.3, "from_the_nearest_Cu_site_A": 0.0, "Bader_charge_e": -0.17}, "over_the_lowest_form_eV": {"r²SCAN": 0.0}}], "lowest_form_over_the_lowest_state_of_Ag_here_eV": {"r²SCAN": 0.0, "PBEsol": 0.0, "RPBE": 0.0}}, {"defect": "Ag in place of Cu, with one Cu vacancy", "searched": {"PET-MAD": {"starts": 20, "forms": 6, "paths": 13}, "r²SCAN": {"forms": 2, "paths": 2, "further_tops_looked_at": 1}}, "forms": [{"form": "A", "Ag": {"neighbours_A": {"Cu": [2.55, 2.55, 2.55, 2.55, 2.59, 2.59, 2.63, 2.64, 2.64, 2.64, 2.69]}, "next_atom_beyond_those_A": 3.43, "Voronoi_volume_A3": 13.5, "from_the_nearest_Cu_site_A": 0.14, "Bader_charge_e": -0.15}, "emptiest_Cu_site_before_it_was_emptied": {"neighbours_A": {"Cu": [2.53, 2.53, 2.53, 2.53, 2.53, 2.53, 2.53, 2.53, 2.53, 2.53, 2.53, 2.53]}, "next_atom_beyond_those_A": 3.58, "Voronoi_volume_A3": 11.4}, "nearest_atom_to_that_site_now_A": 2.38, "Ag_to_that_A": 2.38, "over_the_lowest_form_eV": {"r²SCAN": 0.0}}, {"form": "B", "Ag": {"neighbours_A": {"Cu": [2.58, 2.59, 2.59, 2.59, 2.59, 2.59, 2.6, 2.6, 2.6, 2.6, 2.6, 2.6]}, "next_atom_beyond_those_A": 3.56, "Voronoi_volume_A3": 12.3, "from_the_nearest_Cu_site_A": 0.02, "Bader_charge_e": -0.17}, "emptiest_Cu_site_before_it_was_emptied": {"neighbours_A": {"Cu": [2.53, 2.53, 2.53, 2.53, 2.53, 2.53, 2.53, 2.53, 2.53, 2.53, 2.53, 2.53]}, "next_atom_beyond_those_A": 3.58, "Voronoi_volume_A3": 11.4}, "nearest_atom_to_that_site_now_A": 2.45, "Ag_to_that_A": 4.36, "over_the_lowest_form_eV": {"r²SCAN": 0.15}}], "lowest_form_over_the_lowest_state_of_Ag_here_eV": {"r²SCAN": 1.0, "PBEsol": 1.11, "RPBE": 0.87}, "main_hops": [{"hop": 1, "between_forms": ["A", "A"], "atoms_that_move_A": [["Ag", 2.24]], "Ag_at_the_top": {"neighbours_A": {"Cu": [2.44, 2.44, 2.44, 2.44, 2.77, 2.77, 2.77, 2.77]}, "next_atom_beyond_those_A": 3.3, "Voronoi_volume_A3": 15.3, "Bader_charge_e": -0.05}, "top_over_its_two_ends_eV": {"r²SCAN": [0.63, 0.63]}, "top_over_the_lowest_form_eV": {"r²SCAN": 0.63}}, {"hop": 2, "between_forms": ["A", "B"], "atoms_that_move_A": [["Cu", 2.43]], "Cu_at_the_top": {"neighbours_A": {"Cu": [2.34, 2.34, 2.34, 2.34]}, "next_atom_beyond_those_A": 2.72, "Voronoi_volume_A3": 14.4, "Bader_charge_e": 0.08}, "top_over_its_two_ends_eV": {"r²SCAN": [0.8, 0.65]}, "top_over_the_lowest_form_eV": {"r²SCAN": 0.8}}], "lowest_route_in_any_direction": {"hops_in_a_repeat": 7, "repeat_A": 2.53, "highest_hop": 2, "migration_barrier_eV": {"r²SCAN": 0.8, "PBEsol": 0.81, "RPBE": 0.69}}}, {"defect": "Ag as an interstitial, or on a site beside an interstitial Cu atom", "not_calculated": "The learned potential put this defect's forms, and any routes that it found, over 1 eV above another's."}], "at_the_interface": [{"defect": "Ag on a site", "searched": {"PET-MAD": {"starts": 42, "forms": 26}, "r²SCAN": {"forms": 12}}, "forms": [{"form": "A", "Ag": {"height_A": -3.11, "neighbours_A": {"Cu": [2.53, 2.56, 2.56, 2.59, 2.61, 2.62, 2.63, 2.63, 2.65, 2.66, 2.68, 2.72, 3.14]}, "next_atom_beyond_those_A": 3.63, "Voronoi_volume_A3": 12.7, "from_the_nearest_Cu_site_A": 0.05, "Bader_charge_e": -0.18}, "over_the_lowest_form_eV": {"r²SCAN": 0.0}}, {"form": "B", "Ag": {"height_A": -3.18, "neighbours_A": {"Cu": [2.49, 2.54, 2.58, 2.58, 2.61, 2.61, 2.62, 2.63, 2.64, 2.66, 2.73, 2.77]}, "next_atom_beyond_those_A": 3.36, "Voronoi_volume_A3": 12.7, "from_the_nearest_Cu_site_A": 0.05, "Bader_charge_e": -0.17}, "over_the_lowest_form_eV": {"r²SCAN": 0.03}}, {"form": "C", "Ag": {"height_A": -3.16, "neighbours_A": {"Cu": [2.54, 2.54, 2.55, 2.57, 2.59, 2.61, 2.61, 2.62, 2.63, 2.64, 2.66, 2.73]}, "next_atom_beyond_those_A": 3.57, "Voronoi_volume_A3": 12.5, "from_the_nearest_Cu_site_A": 0.04, "Bader_charge_e": -0.19}, "over_the_lowest_form_eV": {"r²SCAN": 0.09}}], "lowest_form_over_the_lowest_state_of_Ag_here_eV": {"r²SCAN": 0.0, "PBEsol": 0.0, "RPBE": 0.0}}, {"defect": "Ag in place of Cu, with one Cu vacancy", "searched": {"PET-MAD": {"starts": 292, "forms": 245, "paths": 713}, "r²SCAN": {"forms": 55, "paths": 35, "further_tops_looked_at": 24}}, "forms": [{"form": "A", "Ag": {"height_A": -3.09, "neighbours_A": {"Cu": [2.53, 2.55, 2.56, 2.6, 2.61, 2.62, 2.63, 2.63, 2.65, 2.65, 2.68, 2.73]}, "next_atom_beyond_those_A": 3.14, "Voronoi_volume_A3": 12.7, "from_the_nearest_Cu_site_A": 0.09, "Bader_charge_e": -0.17}, "emptiest_Cu_site_before_it_was_emptied": {"height_A": -1.55, "neighbours_A": {"Cu": [2.35, 2.36, 2.36, 2.46, 2.46, 2.47, 2.47, 2.48, 2.5], "Ta": [2.46]}, "next_atom_beyond_those_A": 3.36, "Voronoi_volume_A3": 11.0}, "nearest_atom_to_that_site_now_A": 2.13, "Ag_to_that_A": 4.07, "over_the_lowest_form_eV": {"r²SCAN": 0.0}}, {"form": "B", "Ag": {"height_A": -3.07, "neighbours_A": {"Cu": [2.52, 2.52, 2.53, 2.57, 2.61, 2.62, 2.63, 2.64, 2.65, 2.66, 2.68]}, "next_atom_beyond_those_A": 3.15, "Voronoi_volume_A3": 13.4, "from_the_nearest_Cu_site_A": 0.33, "Bader_charge_e": -0.16}, "emptiest_Cu_site_before_it_was_emptied": {"height_A": -1.55, "neighbours_A": {"Cu": [2.35, 2.36, 2.36, 2.46, 2.46, 2.47, 2.47, 2.48, 2.5], "Ta": [2.46]}, "next_atom_beyond_those_A": 3.36, "Voronoi_volume_A3": 11.0}, "nearest_atom_to_that_site_now_A": 2.03, "Ag_to_that_A": 2.03, "over_the_lowest_form_eV": {"r²SCAN": 0.02}}, {"form": "C", "Ag": {"height_A": -3.13, "neighbours_A": {"Cu": [2.6, 2.61, 2.61, 2.61, 2.61, 2.61, 2.61, 2.61, 2.61, 2.61, 2.61, 2.62]}, "next_atom_beyond_those_A": 3.54, "Voronoi_volume_A3": 12.6, "from_the_nearest_Cu_site_A": 0.01, "Bader_charge_e": -0.19}, "emptiest_Cu_site_before_it_was_emptied": {"height_A": -1.55, "neighbours_A": {"Cu": [2.35, 2.36, 2.36, 2.46, 2.46, 2.47, 2.47, 2.48, 2.5], "Ta": [2.46]}, "next_atom_beyond_those_A": 3.36, "Voronoi_volume_A3": 11.0}, "nearest_atom_to_that_site_now_A": 2.16, "Ag_to_that_A": 5.48, "over_the_lowest_form_eV": {"r²SCAN": 0.04}}, {"form": "D", "Ag": {"height_A": -3.16, "neighbours_A": {"Cu": [2.48, 2.52, 2.57, 2.58, 2.61, 2.61, 2.62, 2.63, 2.64, 2.64, 2.7, 2.79]}, "next_atom_beyond_those_A": 3.4, "Voronoi_volume_A3": 12.6, "from_the_nearest_Cu_site_A": 0.07, "Bader_charge_e": -0.18}, "emptiest_Cu_site_before_it_was_emptied": {"height_A": -1.55, "neighbours_A": {"Cu": [2.35, 2.36, 2.36, 2.46, 2.46, 2.47, 2.47, 2.48, 2.5], "Ta": [2.46]}, "next_atom_beyond_those_A": 3.36, "Voronoi_volume_A3": 11.0}, "nearest_atom_to_that_site_now_A": 2.16, "Ag_to_that_A": 3.37, "over_the_lowest_form_eV": {"r²SCAN": 0.06}}, {"form": "E", "Ag": {"height_A": -3.17, "neighbours_A": {"Cu": [2.48, 2.53, 2.56, 2.58, 2.6, 2.61, 2.62, 2.63, 2.64, 2.64, 2.7, 2.78]}, "next_atom_beyond_those_A": 3.41, "Voronoi_volume_A3": 12.6, "from_the_nearest_Cu_site_A": 0.06, "Bader_charge_e": -0.19}, "emptiest_Cu_site_before_it_was_emptied": {"height_A": -1.55, "neighbours_A": {"Cu": [2.35, 2.36, 2.36, 2.46, 2.46, 2.47, 2.47, 2.48, 2.5], "Ta": [2.46]}, "next_atom_beyond_those_A": 3.36, "Voronoi_volume_A3": 11.0}, "nearest_atom_to_that_site_now_A": 2.16, "Ag_to_that_A": 3.41, "over_the_lowest_form_eV": {"r²SCAN": 0.08}}, {"form": "F", "Ag": {"height_A": -3.37, "neighbours_A": {"Cu": [2.47, 2.5, 2.51, 2.51, 2.6, 2.61, 2.61, 2.62, 2.66, 2.69, 2.7]}, "next_atom_beyond_those_A": 3.27, "Voronoi_volume_A3": 13.1, "from_the_nearest_Cu_site_A": 0.09, "Bader_charge_e": -0.17}, "emptiest_Cu_site_before_it_was_emptied": {"height_A": -3.22, "neighbours_A": {"Cu": [2.41, 2.47, 2.48, 2.5, 2.52, 2.55, 2.55, 2.57, 2.58, 2.6, 2.68, 2.72]}, "next_atom_beyond_those_A": 3.41, "Voronoi_volume_A3": 11.7}, "nearest_atom_to_that_site_now_A": 2.29, "Ag_to_that_A": 2.53, "over_the_lowest_form_eV": {"r²SCAN": 1.16}}], "main_hops": [{"hop": 1, "between_forms": ["one that isn't listed", "D"], "atoms_that_move_A": [["Ag", 2.51], ["Cu", 2.24]], "Ag_at_the_top": {"height_A": -3.31, "neighbours_A": {"Cu": [2.4, 2.42, 2.48, 2.49, 2.53, 2.68, 2.71, 2.95]}, "next_atom_beyond_those_A": 3.22, "Voronoi_volume_A3": 15.1, "Bader_charge_e": -0.09}, "top_over_the_lowest_form_eV": {"r²SCAN": 1.61}}, {"hop": 2, "between_forms": ["one that isn't listed", "one that isn't listed"], "atoms_that_move_A": [["Cu", 2.55], ["Cu", 2.27]], "Cu_at_the_top": {"height_A": -3.33, "neighbours_A": {"Cu": [2.24, 2.38, 2.42, 2.48, 2.48, 2.65, 2.66, 2.84], "Ag": [2.46]}, "next_atom_beyond_those_A": 3.1, "Voronoi_volume_A3": 13.5, "Bader_charge_e": 0.04}, "top_over_the_lowest_form_eV": {"r²SCAN": 1.61}}, {"hop": 3, "between_forms": ["F", "E"], "atoms_that_move_A": [["Ag", 2.56], ["Cu", 2.23]], "Ag_at_the_top": {"height_A": -3.31, "neighbours_A": {"Cu": [2.39, 2.42, 2.48, 2.49, 2.52, 2.67, 2.71]}, "next_atom_beyond_those_A": 2.98, "Voronoi_volume_A3": 15.1, "Bader_charge_e": -0.09}, "top_over_its_two_ends_eV": {"r²SCAN": [0.46, 1.54]}, "top_over_the_lowest_form_eV": {"r²SCAN": 1.62}}, {"hop": 4, "between_forms": ["F", "B"], "atoms_that_move_A": [["Cu", 2.55], ["Cu", 2.31]], "Cu_at_the_top": {"height_A": -3.34, "neighbours_A": {"Cu": [2.24, 2.37, 2.43, 2.47, 2.49, 2.63, 2.64, 2.87], "Ag": [2.46]}, "next_atom_beyond_those_A": 3.12, "Voronoi_volume_A3": 13.5, "Bader_charge_e": 0.04}, "top_over_its_two_ends_eV": {"r²SCAN": [0.47, 1.61]}, "top_over_the_lowest_form_eV": {"r²SCAN": 1.63}}], "lowest_route_along_[-101]": {"hops_in_a_repeat": 23, "repeat_A": {"[-101]": 6.32, "[1-21]": 6.57}, "highest_hop": 4, "migration_barrier_eV": {"r²SCAN": 1.63, "PBEsol": 1.7, "RPBE": 1.28}}, "lowest_route_along_[1-21]": {"hops_in_a_repeat": 23, "repeat_A": {"[-101]": 6.32, "[1-21]": 6.57}, "highest_hop": 4, "migration_barrier_eV": {"r²SCAN": 1.63, "PBEsol": 1.7, "RPBE": 1.28}}}, {"defect": "Ag as an interstitial, or on a site beside an interstitial Cu atom", "not_calculated": "The learned potential put this defect's forms, and any routes that it found, over 1 eV above another's."}], "result": {"in the perfect crystal": {"carried_in_r²SCAN_by": "Ag in place of Cu, with one Cu vacancy", "activation_energy_eV": {"r²SCAN": 1.8, "PBEsol": 1.92, "RPBE": 1.56}}, "along [-101]": {"carried_in_r²SCAN_by": "Ag in place of Cu, with one Cu vacancy", "activation_energy_eV": {"r²SCAN": 1.68, "PBEsol": 1.83, "RPBE": 1.52}}, "along [1-21]": {"carried_in_r²SCAN_by": "Ag in place of Cu, with one Cu vacancy", "activation_energy_eV": {"r²SCAN": 1.68, "PBEsol": 1.83, "RPBE": 1.52}}, "segregation_energy_eV_negative_if_bound": {"r²SCAN": -0.14, "PBEsol": -0.15, "RPBE": -0.22}, "easiest_top_over_the_lowest_state_in_the_perfect_crystal_eV": {"r²SCAN": 1.55, "PBEsol": 1.68, "RPBE": 1.31}, "easiest_direction_less_the_perfect_crystal_eV": {"r²SCAN": -0.11, "PBEsol": -0.09, "RPBE": -0.04}, "agreement": "In r²SCAN and PBEsol the activation energy is lower along the interface. In RPBE the difference is within 0.05 eV of zero. They span 0.07 eV, or 64% of the largest.", "with_the_segregation_energy_counted": {"about": "That difference plus the segregation energy is the change in the activation energy of the flux of Ag, while it's dilute and in equilibrium with the perfect crystal. A strongly bound one soon fills its sites, and then gains less.", "easiest_direction_less_the_perfect_crystal_eV": {"r²SCAN": -0.25, "PBEsol": -0.24, "RPBE": -0.25}, "agreement": "The methods agree on the sign. In r²SCAN, PBEsol and RPBE that flux has a lower activation energy along the interface. They span 0.01 eV, or 4% of the largest."}, "log10_rates": {"about": "The common logarithm of (kT/h) exp(−E/kT), per second, with that activation energy as E. The prefactor is assumed, and entropies and correlation are left out, so it may be off by a few powers of ten.", "at_100_C": {"easiest direction": {"r²SCAN": -9.8, "PBEsol": -11.8, "RPBE": -7.6, "spread": 4.2}, "perfect crystal": {"r²SCAN": -11.4, "PBEsol": -13.0, "RPBE": -8.2, "spread": 4.8}}, "at_400_C": {"easiest direction": {"r²SCAN": 0.6, "PBEsol": -0.6, "RPBE": 1.8, "spread": 2.4}, "perfect crystal": {"r²SCAN": -0.3, "PBEsol": -1.2, "RPBE": 1.5, "spread": 2.7}}}}, "structures": {"of": "Ag in place of Cu, with one Cu vacancy, at the interface, relaxed in r²SCAN", "cell_A": [[8.849, 2.1896, 0.0], [-6.3207, 6.5687, 0.0], [-0.1344, -0.0832, 24.7872]], "interface_at_z_A": 12.39, "symbols": "N N N N N N N N N Ta Ta Ta Ta Ta Ta Ta Ta Ta Cu Cu Cu Cu Cu Cu Cu Cu Cu Cu Cu Cu Cu Ta Ta Ta Ta Ta Ta Ta Ta Ta N N N N N N N N N Ta Ta Ta Ta Ta Ta Ta Ta Ta N N N N N N N N N Ta Ta Ta Ta Ta Ta Ta Ta Ta Cu Cu Cu Cu Cu Cu Cu Cu Cu Cu Cu Cu Cu Cu Cu Cu Cu Cu Cu Cu Cu Cu Cu Cu Cu Cu Cu Cu Cu Cu Cu Cu Cu Cu Cu Cu Cu Cu Cu Cu Cu Cu Cu Cu Cu Cu Cu Cu Cu Cu Cu Cu Cu Cu Cu Cu Cu Cu Cu Cu Cu Cu Cu Cu Cu Cu Cu Cu Cu Cu Cu Cu Cu Cu Cu Cu Ag", "lowest_form_A": [[-0.88, 3.37, 20.16], [1.24, 1.23, 20.11], [2.07, 4.06, 20.03], [-2.95, 5.53, 20.11], [4.24, 1.92, 20.13], [5.17, 4.88, 20.0], [-0.07, 6.26, 20.04], [7.22, 2.77, 20.0], [3.07, 7.16, 19.97], [-2.13, 2.14, 21.49], [-6.3, 6.53, 21.37], [0.86, 2.97, 21.39], [-4.25, 4.32, 21.37], [2.96, 0.72, 21.28], [3.8, 3.66, 21.33], [-1.24, 5.13, 21.38], [5.99, 1.46, 21.35], [1.73, 5.86, 21.24], [4.38, 4.78, 23.57], [2.89, 6.74, 23.49], [7.64, 2.16, 23.6], [-2.06, 2.26, 23.97], [-2.96, 4.54, 23.6], [-4.52, 6.47, 23.51], [0.35, 1.83, 23.63], [-0.54, 4.13, 23.61], [-1.99, 6.76, 23.5], [2.82, 2.22, 23.49], [1.88, 4.42, 23.47], [0.39, 6.46, 23.47], [5.23, 2.51, 23.59], [3.11, 0.87, 13.58], [-1.14, 5.26, 13.52], [5.99, 1.54, 13.52], [1.01, 3.06, 13.52], [1.81, 5.94, 13.69], [0.2, 0.16, 13.49], [3.92, 3.71, 13.54], [-4.07, 4.54, 13.46], [-1.96, 2.33, 13.13], [-1.61, 6.88, 14.94], [0.4, 4.62, 14.9], [1.43, 7.8, 14.7], [2.61, 2.49, 14.94], [3.65, 5.49, 14.74], [-4.49, 6.18, 14.81], [5.74, 3.38, 14.61], [-2.39, 3.92, 14.69], [-0.38, 1.85, 14.69], [-2.94, 5.54, 16.17], [-0.88, 3.36, 16.17], [0.22, 6.48, 16.0], [1.22, 1.21, 16.16], [2.25, 4.33, 15.98], [3.05, 7.15, 16.13], [4.46, 2.17, 16.13], [5.23, 4.93, 16.12], [7.25, 2.81, 16.12], [-1.1, 5.26, 17.26], [1.02, 3.05, 17.26], [1.74, 5.87, 17.5], [3.1, 0.86, 17.16], [3.76, 3.79, 17.43], [-4.23, 4.34, 17.58], [-0.28, 7.98, 17.46], [-2.11, 2.15, 17.66], [-0.02, -0.03, 17.6], [-2.37, 4.01, 18.7], [-0.27, 1.84, 18.71], [0.35, 4.54, 18.69], [-4.46, 6.23, 18.67], [2.55, 2.35, 18.69], [3.38, 5.32, 18.88], [-1.76, 6.8, 18.7], [5.4, 3.09, 18.7], [1.25, 7.53, 18.9], [5.6, 3.79, 1.03], [4.39, 6.06, 0.89], [3.07, 8.18, 0.83], [-0.68, 1.54, 1.05], [-1.91, 3.81, 1.05], [-3.18, 5.99, 0.9], [1.87, 1.55, 0.9], [0.66, 3.7, 0.92], [-0.68, 5.92, 0.83], [4.34, 1.59, 0.89], [3.16, 3.79, 0.82], [1.84, 5.96, 0.81], [0.49, 8.12, 0.9], [6.89, 3.02, 3.04], [5.62, 5.24, 3.03], [-4.48, 5.25, 2.97], [0.6, 0.84, 3.02], [-0.66, 3.04, 3.05], [-1.95, 5.25, 3.02], [3.11, 0.85, 3.0], [1.87, 3.03, 2.99], [0.58, 5.23, 2.94], [-0.7, 7.4, 2.98], [4.35, 3.02, 3.0], [3.1, 5.22, 2.92], [1.84, 7.42, 2.92], [-3.22, 4.5, 5.07], [-4.47, 6.68, 5.08], [0.59, 2.3, 5.09], [-0.68, 4.5, 5.08], [-1.94, 6.69, 5.08], [3.1, 2.29, 5.09], [1.83, 4.49, 5.04], [0.59, 6.68, 5.03], [5.63, 2.29, 5.07], [4.35, 4.48, 5.05], [3.1, 6.67, 5.01], [8.17, 2.3, 5.06], [-1.96, 2.31, 5.08], [-1.96, 3.77, 7.15], [-3.19, 5.96, 7.14], [1.83, 1.56, 7.19], [0.56, 3.77, 7.15], [-0.66, 5.98, 7.14], [4.37, 1.57, 7.18], [3.06, 3.74, 7.14], [1.84, 5.95, 7.12], [0.58, 8.14, 7.13], [5.61, 3.75, 7.12], [4.36, 5.91, 7.1], [-5.75, 5.93, 7.11], [-0.7, 1.56, 7.13], [-0.71, 2.98, 9.21], [-1.81, 5.26, 9.22], [3.11, 0.88, 9.28], [1.74, 3.0, 9.3], [0.61, 5.22, 9.23], [-0.68, 7.48, 9.29], [4.28, 3.08, 9.2], [3.05, 5.17, 9.22], [1.78, 7.38, 9.24], [6.85, 3.03, 9.18], [0.51, 0.77, 9.2], [-3.15, 2.96, 9.21], [-1.9, 6.81, 11.37], [2.94, 2.31, 11.38], [2.03, 4.52, 11.41], [0.47, 6.54, 11.4], [5.38, 2.68, 11.3], [4.47, 4.91, 11.32], [2.94, 6.85, 11.46], [7.72, 2.23, 11.3], [-0.35, 4.21, 11.3], [-2.7, 4.44, 11.31], [-4.4, 6.58, 11.42], [0.36, 1.93, 11.31], [-4.43, 5.14, 9.31]], "top_of_the_easiest_route_A": [[-0.88, 3.37, 20.16], [1.24, 1.23, 20.11], [2.07, 4.06, 20.03], [-2.95, 5.53, 20.11], [4.24, 1.92, 20.13], [5.17, 4.88, 20.0], [-0.07, 6.26, 20.04], [7.22, 2.77, 20.0], [3.07, 7.16, 19.97], [-2.13, 2.14, 21.49], [-6.3, 6.53, 21.37], [0.86, 2.97, 21.39], [-4.25, 4.32, 21.37], [2.96, 0.72, 21.28], [3.8, 3.66, 21.33], [-1.24, 5.13, 21.38], [5.99, 1.46, 21.35], [1.73, 5.86, 21.24], [4.38, 4.78, 23.57], [2.89, 6.74, 23.49], [7.64, 2.16, 23.6], [-2.06, 2.26, 23.97], [-2.96, 4.54, 23.6], [-4.52, 6.47, 23.51], [0.35, 1.83, 23.63], [-0.54, 4.13, 23.61], [-1.99, 6.76, 23.5], [2.82, 2.22, 23.49], [1.88, 4.42, 23.47], [0.39, 6.46, 23.47], [5.23, 2.51, 23.59], [3.12, 0.88, 13.57], [-1.12, 5.27, 13.5], [6.02, 1.54, 13.54], [1.05, 3.08, 13.57], [1.84, 5.95, 13.68], [0.23, 0.14, 13.49], [3.94, 3.72, 13.55], [-4.02, 4.56, 13.43], [-1.92, 2.35, 13.22], [-1.6, 6.88, 14.94], [0.43, 4.64, 14.92], [1.46, 7.8, 14.73], [2.64, 2.49, 14.96], [3.67, 5.51, 14.71], [-4.47, 6.18, 14.81], [5.74, 3.37, 14.64], [-2.37, 3.95, 14.72], [-0.34, 1.84, 14.73], [-2.93, 5.55, 16.19], [-0.86, 3.37, 16.19], [0.23, 6.48, 16.0], [1.25, 1.2, 16.18], [2.29, 4.34, 16.0], [3.07, 7.14, 16.14], [4.48, 2.17, 16.14], [5.23, 4.93, 16.13], [7.26, 2.82, 16.13], [-1.09, 5.27, 17.26], [1.03, 3.05, 17.26], [1.74, 5.87, 17.5], [3.12, 0.86, 17.18], [3.77, 3.78, 17.46], [-4.22, 4.34, 17.6], [-0.28, 7.98, 17.46], [-2.11, 2.16, 17.66], [-0.02, -0.03, 17.6], [-2.36, 4.01, 18.71], [-0.27, 1.84, 18.71], [0.36, 4.53, 18.7], [-4.46, 6.23, 18.67], [2.55, 2.35, 18.7], [3.38, 5.32, 18.89], [-1.75, 6.8, 18.7], [5.41, 3.08, 18.71], [1.25, 7.53, 18.89], [5.56, 3.79, 1.0], [4.36, 6.06, 0.88], [3.04, 8.18, 0.82], [-0.71, 1.52, 1.04], [-1.94, 3.8, 1.04], [-3.22, 5.99, 0.9], [1.84, 1.54, 0.91], [0.63, 3.69, 0.92], [-0.72, 5.9, 0.81], [4.3, 1.58, 0.88], [3.12, 3.78, 0.82], [1.81, 5.95, 0.8], [0.44, 8.11, 0.88], [6.82, 3.0, 2.99], [5.56, 5.24, 2.99], [-4.55, 5.25, 2.94], [0.54, 0.84, 3.03], [-0.71, 3.02, 3.03], [-2.0, 5.25, 3.0], [3.06, 0.84, 3.02], [1.81, 3.02, 3.0], [0.53, 5.22, 2.92], [-0.77, 7.38, 2.95], [4.29, 3.02, 2.98], [3.04, 5.23, 2.9], [1.77, 7.42, 2.9], [-3.33, 4.51, 4.99], [-4.55, 6.68, 5.1], [0.51, 2.29, 5.11], [-0.74, 4.49, 5.03], [-2.03, 6.65, 5.11], [3.03, 2.29, 5.11], [1.76, 4.49, 5.03], [0.49, 6.66, 5.0], [5.53, 2.25, 5.01], [4.26, 4.49, 5.0], [2.99, 6.69, 4.97], [8.08, 2.29, 5.05], [-2.04, 2.26, 5.0], [-2.09, 3.74, 6.91], [-3.3, 5.92, 7.2], [1.74, 1.57, 7.23], [0.47, 3.76, 7.16], [-0.79, 5.89, 7.2], [4.26, 1.52, 7.18], [2.97, 3.76, 7.15], [1.74, 5.95, 7.09], [0.46, 8.07, 7.06], [5.48, 3.68, 6.99], [4.2, 5.98, 7.0], [-5.85, 5.97, 7.13], [-0.82, 1.59, 7.16], [-1.12, 4.06, 9.05], [2.98, 0.82, 9.29], [1.56, 3.06, 9.35], [0.68, 5.38, 9.28], [-0.82, 7.35, 9.25], [4.11, 2.99, 9.2], [3.0, 5.25, 9.23], [1.76, 7.45, 9.2], [6.68, 2.87, 9.05], [-4.59, 5.25, 9.24], [0.4, 0.82, 9.23], [-1.6, 2.31, 10.67], [-1.84, 6.9, 11.41], [2.98, 2.3, 11.36], [2.15, 4.52, 11.44], [0.51, 6.54, 11.43], [5.41, 2.69, 11.28], [4.6, 4.97, 11.4], [2.99, 6.84, 11.38], [7.75, 2.21, 11.3], [-0.18, 4.15, 11.34], [-2.6, 4.58, 11.17], [-4.29, 6.45, 11.38], [0.6, 1.83, 11.41], [5.5, 5.21, 9.03]]}, "notes_on_the_results": {"doubts": ["For Ag in place of Cu, with one Cu vacancy, at the interface: in this narrow cell it can travel through its periodic image, by a closed row of displaced atoms or by leaving a part of itself behind, which is no lone defect's route. Such forms, and the hops whose proposed paths do so, were set aside. "]}, "run_times": ["search for forms and paths on the learned potential PET-MAD, 26 runs (107 to 154 atoms): 2 to 5,897 s each on 8 vCPUs (AMD EPYC, Intel Xeon).", "search for forms and paths on the learned potential PET-MAD, 3 runs (153 to 155 atoms): 2,874 to 14,700 s each on 16 vCPUs (AMD EPYC, Intel Xeon).", "force constants on the learned potential PET-MAD, from which DFT's optimiser starts, 29 runs (153 to 154 atoms): 79 to 382 s each on 8 vCPUs (AMD EPYC, Intel Xeon).", "r²SCAN relaxations of forms, paths and saddles in the DFT code, 36 runs (153 to 154 atoms): 27 to 311 s each on one H100.", "r²SCAN single point, with a search for lower electronic states, in the DFT code, 15 runs (108 to 154 atoms): 42 to 74 s each on one H100.", "PBEsol stresses of the perfect crystal, for its lattice, in the DFT code (1 atoms): 4 s on 16 vCPUs (AMD EPYC).", "PBEsol single point, with a search for lower electronic states, in the DFT code, 10 runs (107 to 154 atoms): 24 to 42 s each on one H100.", "RPBE stresses of the perfect crystal, for its lattice, in the DFT code (1 atoms): 5 s on 16 vCPUs (AMD EPYC).", "RPBE single point, with a search for lower electronic states, in the DFT code, 10 runs (107 to 154 atoms): 23 to 45 s each on one H100.", "r²SCAN single point, with a search for lower electronic states, in the DFT code (154 atoms): 75 s on one H200.", "PBEsol single point, with a search for lower electronic states, in the DFT code (154 atoms): 31 s on one H200.", "RPBE single point, with a search for lower electronic states, in the DFT code (154 atoms): 46 s on one H200.", "r²SCAN relaxations of forms, paths and saddles in the DFT code, 5 runs (107 to 108 atoms): 128 to 854 s each on 8 vCPUs (AMD EPYC, Intel Xeon).", "r²SCAN single point, with a search for lower electronic states, in the DFT code, 4 runs (107 atoms): 468 to 1,140 s each on 16 vCPUs (AMD EPYC, Intel Xeon)."]}